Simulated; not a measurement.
{"formula": "SrCa3Sn2", "space_group": "Pmc2_1", "property": "dielectric response", "method": {"name": "r²SCAN perturbation theory, at 0 K", "program": "dft", "known_error": "In our tests against measurements, in r²SCAN, electronic permittivities of main-group and closed-shell compounds were typically 4% too high (65 crystals), and static ones from 20 to 40 were 16% off (20, mostly measured at room temperature)."}, "notes": ["In our tests on crystals that have gaps under 1.5 eV and no Pb or Bi, the electronic permittivity was up to 40% off.", "The indices and the reflectance, at normal incidence, hold well below the gap and above the vibrations, and the polarisability is by Clausius and Mossotti's relation. A single permittivity is a mean over directions, and the single index and the reflectance follow from the mean electronic permittivity. The principal indices are listed lowest first, and the birefringence is their spread.", "Tensors have x along a and y in the plane of a and b, and a Born tensor is that of the atom at its site's listed position, with a row for each direction of the field. An element's sites are numbered in the structure's order.", "The listed frequencies are harmonic, at Γ and transverse, with each degenerate set given once. Stability away from Γ wasn't calculated.", "The static permittivity is for a cell that keeps its shape, so it leaves out any part from a piezoelectric strain.", "The values leave out spin–orbit coupling."], "caution": "Some of these results are doubtful; see the notes after them.", "structure": {"cell": {"a": 5.112, "b": 9.569, "c": 8.234}, "sites": [["Sr", "2a", 0, 0.0662, 0], ["Ca", "2a", 0, 0.3252, 0.3697], ["Ca", "2b", 0.5, 0.1828, 0.6722], ["Ca", "2b", 0.5, 0.4293, 0.0441], ["Sn", "2a", 0, 0.3606, 0.7614], ["Sn", "2b", 0.5, 0.144, 0.2793]], "relaxed_in": "r²SCAN", "starting_structure": "a calculated one from the Alexandria database"}, "values": {"static_permittivity": 24.1, "electronic_permittivity": 13.6, "ionic_permittivity": 10.5, "refractive_index": 3.69, "principal_refractive_indices": [3.634, 3.657, 3.763], "birefringence": 0.129, "reflectance_below_the_gap": 0.328, "electronic_polarisability_Å3_per_formula_unit": 38.8, "static_permittivity_tensor": [[23.9, 0, 0], [0, 22.9, 0], [0, 0, 25.5]], "electronic_permittivity_tensor": [[13.2, 0, 0], [0, 13.4, 0], [0, 0, 14.2]], "born_charges_e": [{"site": "Sr", "mean": 2.15, "tensor": [[2.33, 0, 0], [0, 2.15, 0.17], [0, 0.06, 1.97]]}, {"site": "Ca1", "mean": 1.65, "tensor": [[1.49, 0, 0], [0, 1.69, 0.06], [0, 0.05, 1.78]]}, {"site": "Ca2", "mean": 1.72, "tensor": [[1.59, 0, 0], [0, 1.75, 0.09], [0, 0.09, 1.82]]}, {"site": "Ca3", "mean": 2.25, "tensor": [[2.43, 0, 0], [0, 2.21, 0.04], [0, -0.05, 2.12]]}, {"site": "Sn1", "mean": -3.85, "tensor": [[-3.94, 0, 0], [0, -3.82, -0.19], [0, 0.12, -3.8]]}, {"site": "Sn2", "mean": -3.92, "tensor": [[-3.9, 0, 0], [0, -3.98, -0.16], [0, -0.01, -3.88]]}], "infrared_active_frequencies_cm-1": [66, 68, 76, 80, 85, 92, 93, 96, 101, 103, 104, 110, 111, 113, 121, 122, 139, 151, 155, 169, 171, 180, 182, 188, 192, 197, 204], "permittivity_that_each_adds": [0.11, 0.31, 0.48, 0.32, 0.01, 0.25, 0.44, 0.16, 0.33, 1.04, 0.44, 0.73, 2.44, 1.23, 0.4, 0.04, 0.73, 0.33, 0.0, 0.01, 0.0, 0.35, 0.03, 0.27, 0.0, 0.02, 0.05], "other_optical_frequencies_cm-1": [60, 77, 93, 111, 178, 188], "highest_polar_longitudinal_frequency_cm-1": 207}, "ground_state": {"method": "r²SCAN", "program": "dft", "energy_above_hull_meV_per_atom": 6, "magnetic_order": "none"}, "notes_on_the_results": {"notes": ["The k-mesh may be coarse for the vibrations. It wasn't refined further, since a small error in their forces would change the static permittivity by under 4%.", "The least direct gap is only 0.51 eV in r²SCAN, whose gaps are usually too narrow, so the electronic permittivity and the figures that grow with it may be too large. In our tests r²SCAN's ε∞ was 7% above measurement in GaAs, but 29% in Cu₂O, whose band edge has d states.", "Of the 10.5 that the ions add to the mean permittivity, 2.44 comes from the vibration at 111 cm⁻¹ (kinetic energy 59% Ca and 35% Sn), 1.23 from that at 113 cm⁻¹ (62% Ca and 37% Sn) and 1.04 from that at 103 cm⁻¹ (46% Sn and 44% Sr). The lowest vibration that adds 0.1 or more is at 66 cm⁻¹ (64% Sn, 20% Sr and 15% Ca), and adds 0.11. The polar vibrations' mean frequency, weighted by what each adds and taken over inverse squares, is 105 cm⁻¹.", "The lowest optical vibration's kinetic energy is 77% Sn and 15% Ca, and the highest one's 92% Ca.", "The remaining notes are on the crystal's structure and ground state.", "At its size, the gap in r²SCAN is typically 20 to 40% too narrow, by our tests, and can be under half the real one."]}, "run_times": {"this_property": ["r²SCAN DFPT Γ-point phonons, permittivity and Born charges with their ground state (12 atoms, 108 k-points, further k-points of its own for the field's response): 4.7 min on 16 vCPUs (Intel Xeon)."]}}